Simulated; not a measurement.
{"formula": "C21H14NOP", "space_group": "P2_1", "property": "refractive index and optical absorption", "method": {"name": "r²SCAN+rVV10 by independent particles, moved to HSE06's gap, without excitons, local fields, phonons or spin–orbit coupling", "program": "dft", "known_error": "In our tests on three crystals of molecules or rare-gas atoms the refractive index was 6 to 9% too high, partly because their relaxed cells are denser than the measured ones."}, "notes": ["Local fields, which are strong in a molecule or a molecular ion, would lower the index most along its bonds, and can halve the birefringence, though they hardly changed a carbonate's.", "The onsets rest on HSE06's gap, which is too narrow in such crystals, and leave out excitons, which lower a real edge and so take back much of that error, or reverse it. In our two tests, that gap lay 0.3 and 0.4 eV above the measured edge of absorption.", "The remaining notes are on the crystal's structure and ground state.", "In a crystal of molecules, the gap in r²SCAN+rVV10 was typically 35 to 45% narrower than by G₀W₀ in our tests."], "caution": "The crystal's structure or ground state is in some doubt; see the notes after the results.", "structure": {"cell": {"a": 11.565, "b": 6.363, "c": 11.796, "beta": 115.49}, "sites": [["C", "2a", 0.0035, -0.0252, 0.2909], ["C", "2a", 0.0101, 0.3316, 0.3645], ["C", "2a", 0.063, 0.1712, 0.3213], ["C", "2a", 0.1034, 0.7962, 0.6244], ["C", "2a", 0.11, 0.4407, 0.6989], ["C", "2a", 0.1254, 0.0506, 0.9421], ["C", "2a", 0.1269, 0.1778, 0.0394], ["C", "2a", 0.1635, 0.6018, 0.657], ["C", "2a", 0.1867, 0.8564, 0.9672], ["C", "2a", 0.1933, 0.1086, 0.1619], ["C", "2a", 0.2522, 0.7861, 0.0903], ["C", "2a", 0.2578, 0.9141, 0.1881], ["C", "2a", 0.3165, 1.012, 0.4005], ["C", "2a", 0.3264, 0.8667, 0.3213], ["C", "2a", 0.3592, 0.1747, 0.6048], ["C", "2a", 0.3685, 1, 0.5363], ["C", "2a", 0.4061, 0.1678, 0.7341], ["C", "2a", 0.4267, 0.8161, 0.6024], ["C", "2a", 0.4829, 0.4816, 0.0683], ["C", "2a", 0.4642, 0.9834, 0.7983], ["C", "2a", 0.4746, 0.8073, 0.7317], ["H", "2a", 0.0471, 0.8499, 0.2599], ["H", "2a", 0.0583, 0.4825, 0.3892], ["H", "2a", 0.0743, 0.1015, 0.8457], ["H", "2a", 0.0767, 0.3273, 0.0188], ["H", "2a", 0.1448, 0.9202, 0.5905], ["H", "2a", 0.1576, 0.2894, 0.7237], ["H", "2a", 0.1838, 0.7591, 0.8907], ["H", "2a", 0.2526, 0.5763, 0.6498], ["H", "2a", 0.2976, 0.6332, 0.1106], ["H", "2a", 0.316, 0.3183, 0.5549], ["H", "2a", 0.3782, 0.7201, 0.351], ["H", "2a", 0.4002, 0.3028, 0.7873], ["H", "2a", 0.4328, 0.6783, 0.5511], ["H", "2a", 0.4811, 0.1653, 0.2175], ["P", "2a", 0.2106, 0.2216, 0.3086], ["O", "2a", 0.2524, 0.4441, 0.3385], ["N", "2a", 0.4361, 0.4888, 0.9598]], "relaxed_in": "r²SCAN+rVV10", "starting_structure": "a measured one from the Crystallography Open Database"}, "values": {"refractive_index_at_long_wavelengths": 1.91, "electronic_permittivity": 3.67, "refractive_index_at_589_nm": 2.03, "refractive_index_at_589_nm_by_polarisation": {"at 8° from a": 1.74, "along b": 1.9, "nearly perpendicular to the ab plane": 2.45}, "birefringence_at_long_wavelengths": 0.479, "birefringence_at_589_nm": 0.709, "abbe_number": 7.4, "onset_of_direct_absorption_at_1_per_μm_eV": 3.09, "onset_above_band_gap_eV": 0.03, "onset_of_direct_absorption_at_10_per_μm_eV": 3.13, "direct_absorption_at_589_nm_per_μm": 0, "efficiency_of_an_ideal_solar_cell_0.5_μm_thick_by_direct_absorption_percent": 2.3}, "ground_state": {"method": "r²SCAN+rVV10", "program": "dft", "energy_above_hull_meV_per_atom": 221, "magnetic_order": "none"}, "notes_on_the_results": {"notes": ["Every transition is moved up by 0.64 eV, which makes the least direct gap 3.06 eV, as in HSE06. That is also its band gap.", "The transition across r²SCAN+rVV10's least direct gap, at Γ, is weak: its Kane energy 2|p|²/m is 0.03 eV, as a mean over polarisations. The first transition at that point whose mean Kane energy is 1 eV or more lies 0.06 eV higher. But absorption is strong just above that gap, so the transition across the least direct gap doesn't describe the edge.", "Some polarisation reaches 1 per μm at 3.08 eV, but from 3.44 to 4.03 eV none does, and only at 4.12 eV do they all. The first polarisation lies nearly perpendicular to the ab plane and the last at 11° from a, 86° apart. In between, the strongest absorption falls back to 0.00 per μm, at 3.52 eV.", "Up to 10 eV, the mean ε₂, smoothed by 0.1 eV, has 5 peaks, of which the lowest in energy and the most prominent are 8.1 at 3.3 eV, 2.9 at 4.3 eV, 5.0 at 6.0 eV and 2.1 at 8.9 eV.", "The mean indices, the absorption, its onsets and the efficiency are from n and k averaged over the three principal polarisations, whose permittivities are the eigenvalues of the complex tensor. The electronic permittivity is the mean of those eigenvalues in the static limit, and so needn't be the mean index squared.", "Sunlight (AM1.5G) offers 1.5 mA/cm² above the band gap of 3.06 eV, of which a film 500 nm thick on a mirror, with no reflection at its front, absorbs 0.9. With only the radiative loss of a perfect absorber with that gap, a film's efficiency would be 2.3%.", "At photon energies where a polarisation has a negative ε₁ and an ε₂ under 0.05, it reflects light and hardly absorbs it, so its k counts as zero in the absorption, the onsets and the efficiency. That holds for a uniform film, and for these smeared lines, which have no far tails. Lines with tails could absorb much of that light, and so could a film of very fine grains, unless all three ε₁ are negative. Counting that k would raise the efficiency from 2.3 to 3.2%.", "The remaining notes are on the crystal's structure and ground state.", "The crystal's relaxation moved far from the starting structure.", "Its volume ends 8% smaller than in the measured structure from which it began. The calculation leaves out thermal and zero-point expansion."]}, "run_times": {"this_property": ["HSE06 single point with band energies (76 atoms, 12 k-points, bands at 4 k-points): 52 s on 32 vCPUs (Intel Xeon).", "r²SCAN+rVV10 single point with independent-particle optics (76 atoms, 24 k-points, 12-point k-mesh for the optics, 301 bands, k·p interpolation between the k-points): 65 s on 16 vCPUs (AMD EPYC).", "r²SCAN+rVV10 single point with independent-particle optics (76 atoms, 24 k-points, 1 k-point for the optics, 99 empty bands): 47 s on 16 vCPUs (Intel Xeon).", "Together these used 58 vCPU-minutes."]}}